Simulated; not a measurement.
{"formula": "Ru2IrGa4", "space_group": "I4/mmm", "property": "Bader charges", "method": {"name": "r²SCAN, with Bader's analysis of the density", "program": "our DFT code", "known_error": "In our tests on over 100 crystals, our DFT code's and VASP's mean charges of an element differed by 0.01 e in the median, and by about 0.3 e at most, in perchlorates, where our DFT code's match a calculation with all the electrons."}, "notes": ["A Bader charge is not an oxidation state: in a salt it's usually smaller, and in an alloy it also counts how the atoms share the space.", "Our own script averages the atoms' charges, and gives any maximum of the density on a bond between two like atoms of a non-metal or metalloid to those atoms.", "Electrons between the atoms, as in an electride, count as an atom's unless the density has a maximum there.", "The values leave out spin–orbit coupling."], "structure": {"cell": {"a": 5.906, "c": 6.006}, "sites": [["Ru", "4c", 0, 0.5, 0], ["Ir", "2a", 0, 0, 0], ["Ga", "8f", 0.25, 0.25, 0.25]], "relaxed_in": "r²SCAN", "starting_structure": "a calculated one from the Alexandria database"}, "values": {"mean_charges_e": {"Ru": -0.64, "Ir": -1.1, "Ga": 0.6}, "mean_basin_volumes_Å3": {"Ru": 17.6, "Ir": 19.6, "Ga": 12.5}}, "ground_state": {"method": "r²SCAN", "program": "our DFT code", "energy_above_hull_meV_per_atom": 54, "magnetic_order": "none"}, "run_times": {"this_property": ["Our DFT code, r²SCAN single point with Bader charges (7 atoms, 864 k-points): 20 s on 4 vCPUs (AMD EPYC)."]}}